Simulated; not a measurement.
{"formula": "NiPt2Cu", "space_group": "R-3m", "property": "electric field gradients and quadrupole couplings", "method": {"name": "r²SCAN", "program": "our DFT code", "known_error": "These runs use our DFT code's usual PAW data, as the ground state did."}, "notes": ["The gradients are for atoms at rest. Vzz is the tensor's principal value of largest size. A coupling is the size of eQVzz/h, for the isotope's tabulated quadrupole moment Q (Stone, IAEA, INDC(NDS)-0833, 2021).", "Spin–orbit coupling is left out, which can move the gradients at and beside Pt. In our tests it moved some heavy elements' by next to nothing, and Bi's in Bi₂Se₃ by over half.", "We haven't compared a gradient at Pt with measurement, so the known error doesn't cover it.", "The gradients are those of the magnetic state, whose order, uneven filling of the orbitals or slight distortion can give a site a gradient or an asymmetry that the structure's symmetry forbids. Where it makes a site's atoms differ, the largest is given. An NQR line leaves out the hyperfine field of that order, which would split it.", "The remaining notes are on the crystal's structure and ground state.", "r²SCAN can give a metal moments that are too large, or that the real one lacks, and can choose the wrong order."], "caution": "Some of these results are doubtful; see the notes after them.", "values": {"sites": {"Ni": {"Vzz_1e21_V_per_m2": -1.8, "asymmetry": 0.0, "isotope": "61Ni", "quadrupole_coupling_size_MHz": 7.07, "highest_NQR_line_MHz": 3.54}, "Pt": {"Vzz_1e21_V_per_m2": 5.3, "asymmetry": 0.0, "Vzz_axis": "along c"}, "Cu": {"Vzz_1e21_V_per_m2": -2.02, "asymmetry": 0.0, "isotope": "63Cu", "quadrupole_coupling_size_MHz": 10.7, "highest_NQR_line_MHz": 5.37}}}, "structure": {"cell": {"a": 2.718, "c": 25.35}, "sites": [["Ni", "3a", 0, 0, 0], ["Pt", "6c", 0, 0, 0.2511], ["Cu", "3b", 0, 0, 0.5]], "relaxed_in": "r²SCAN", "starting_structure": "a calculated one from the Alexandria database"}, "ground_state": {"method": "r²SCAN", "program": "our DFT code", "energy_above_hull_meV_per_atom": 25, "magnetic_order": "ferromagnetic"}, "notes_on_the_results": {"notes": ["By Löwdin's projections in our DFT code, Pt's d orbitals hold 9.04 electrons, and dxy + dx²−y² − (dxz + dyz)/2 − dz² is −0.14, with z along the axis of Vzz. These counts move charge from anions to cations, so they compare only between sites with like neighbours, and to about 0.03 electron. A positive imbalance makes Vzz more positive, but uneven p orbitals, which aren't counted, often outweigh it.", "The gradient at Pt is what is left of large parts that cancel.", "The gradient at Ni is less sure than the known error says. In our repeats of gradients over 0.3 × 10²¹ V/m² that passed our other checks, our DFT code's and VASP's sizes differed by over a quarter at 17 of 48 sites of Ni, against 4% of the sites of most other elements.", "At Ni and Cu, a coarser mesh of k-points may change the gradient by up to a quarter, or by 0.04 × 10²¹ V/m² where it is small."]}, "run_times": {"this_property": ["Our DFT code, r²SCAN single point with electric field gradients (4 atoms, 21,296 k-points, spin-polarised): 2.7 min on 16 vCPUs (Intel Xeon).", "Our DFT code, r²SCAN single point with electric field gradients on a coarser k-mesh as a check (4 atoms, 8,192 k-points, spin-polarised): 26 s on 16 vCPUs (Intel Xeon).", "Our DFT code, r²SCAN single point (4 atoms, 5,776 k-points, spin-polarised): 51 s on 16 vCPUs (AMD EPYC).", "Together these used 64 vCPU-minutes."]}}